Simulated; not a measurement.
{"formula": "Nb2Co2GaBi", "space_group": "I-42d", "property": "band gap under pressure", "method": {"name": "r²SCAN, from cells of slightly less and more volume with the shape and atoms relaxed, at 0 K", "program": "dft", "known_error": "In our tests of r²SCAN on nine mostly stiff crystals without moments, the gap's dE/d ln V was on average 1.0 eV from the measured one and its dE/dP 7 meV per GPa, though a soft crystal's error per GPa can be many times that."}, "notes": ["The slopes leave out spin–orbit coupling, which can change them.", "The remaining notes are on the crystal's structure and ground state.", "r²SCAN puts the magnetic metals Cr, Fe and Co too low in energy beside many of their compounds, so one that has been made can seem unstable, most of all where that element is among its competing phases.", "In an intermetallic compound, boride, carbide or silicide of a transition metal, the gap in r²SCAN can be too wide as well as too narrow."], "caution": "Some of these results are doubtful; see the notes after them.", "values": {"gap_slope_with_pressure_meV_per_GPa": 4.6, "gap_slope_with_log_volume_eV": -0.76, "least_direct_gap_slope_with_log_volume_eV": -0.76, "hydrostatic_bulk_modulus_GPa": 163}, "structure": {"cell": {"a": 5.888, "c": 11.726}, "sites": [["Nb", "8c", 0, 0, 0.2403], ["Co", "8d", 0.2376, 0.25, 0.125], ["Ga", "4a", 0, 0, 0], ["Bi", "4b", 0, 0, 0.5]], "relaxed_in": "r²SCAN", "starting_structure": "a calculated one from the Open Quantum Materials Database"}, "ground_state": {"method": "r²SCAN", "program": "dft", "energy_above_hull_meV_per_atom": 74, "band_gap_eV": 1.1, "band_gap_with_spin_orbit_eV": 1.05, "magnetic_order": "none"}, "notes_on_the_results": {"notes": ["With 2% less and more volume (steps of 0.02 in ln V), and the shape and atoms relaxed, the pressure changes by +3.42 and −3.11 GPa, which is a bulk modulus of 163 GPa. Each 1% of volume changes a by 0.33% and c by 0.34%.", "The r²SCAN gap changes by +15 meV when squeezed and by −15 meV when stretched, so dE/d ln V is −0.76 eV and dE/dP is 4.6 meV per GPa.", "The gap stays direct, so the least direct gap has nearly the same slope.", "A slope of under 1 eV in the volume is within the method's error, so even its sign is unsure."]}, "run_times": {"this_property": ["r²SCAN relaxation in a fixed cell, 5 runs (12 atoms, 200 k-points): from 12 s (3 steps) to 16 s (4 steps) on 16 vCPUs (AMD EPYC), summing to 71 s.", "r²SCAN single point with band energies, 3 runs (12 atoms, 75 k-points, bands at 37 k-points): 17 s each on 4 vCPUs (AMD EPYC), summing to 51 s.", "Together these used 22 vCPU-minutes."]}}